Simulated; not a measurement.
{"formula": "YIr4B4", "space_group": "P4_2/n", "property": "vacancy", "of": {"defect": "B vacancy", "charge": 0}, "method": {"name": "r²SCAN supercell, relaxed in a fixed cell", "program": "dft", "known_error": "In 25 pure metals the vacancy's energy was 0.3 eV from the measured one on average and up to 1.1 eV off; no alloy or metallic compound was checked, and of magnetic compounds only two oxides, whose O vacancies were 0.3 and 0.9 eV too high."}, "notes": ["It is in a supercell of 72 atoms that repeats every 10.8 Å.", "In the compound the chemical potential of B is at most its element's, and wherever it is lower, the vacancy costs less by as much.", "The values leave out spin–orbit coupling."], "caution": "Some of these results are doubtful; see the notes after them.", "structure": {"origin_choice": 2, "cell": {"a": 7.604, "c": 3.961}, "sites": [["Y", "2a", 0.25, 0.25, 0.25], ["Ir", "8g", 0.0894, 0.6408, 0.1378], ["B", "8g", 0.0274, 0.9072, 0.1396]], "relaxed_in": "r²SCAN", "starting_structure": "a calculated one from the Materials Project"}, "values": {"formation_energy_with_its_atom_put_in_its_element_eV": 1.35, "the_same_with_no_atom_moved_eV": 1.78, "element_as": "α-rhombohedral B (space group R-3m)", "change_of_net_moment_muB": 0.0}, "ground_state": {"method": "r²SCAN", "program": "dft", "energy_above_hull_meV_per_atom": 0, "magnetic_order": "none"}, "notes_on_the_results": {"notes": ["The energy with no atom moved is rough, since it adds the gain by relaxing as found on the relaxation's coarser k-points.", "Relaxing moves the nearest atoms: 1 B by 0.17 Å inwards; 4 Ir by 0.02 Å outwards on average.", "The final run's finer k-points raised the vacancy's energy by 0.09 eV, which is included. A learned potential (PET-OMat) gave DFT its first guess, and found no other low minimum by pushing the atoms around this vacancy."]}, "run_times": {"this_property": ["The learned potential PET-OMat, relaxations of a supercell with a vacancy (71 atoms, 1 defect position): 41 s on 16 vCPUs (AMD EPYC).", "r²SCAN relaxation in a fixed cell, 2 runs (16 k-points, 5 steps): 50 s (71 atoms) and 52 s (72 atoms) on 16 vCPUs (AMD EPYC).", "r²SCAN single point, 5 runs: from 18 s (18 atoms, 800 k-points) to 4.6 min (71 atoms, 200 k-points) on 16 vCPUs (AMD EPYC), summing to 8.0 min.", "r²SCAN single point (18 atoms, 64 k-points): 10 s on 4 vCPUs (AMD EPYC).", "Together these used 2.8 vCPU-hours.", "Its runs, timed or not, include those on the perfect crystal, but not any shared ones behind its element's energy."]}}